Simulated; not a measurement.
{"property": "XPS core-level shifts at a defect", "host": "monoclinic ZrO₂", "formula": "ZrO2", "space_group": "P2_1/c", "defect": "an interstitial O next to an interstitial O", "symbol": "O_i–O_i(+2)", "charge": 2, "series": ["Core-level shifts of the host's atoms around native defects in monoclinic ZrO₂"], "method": "Every value is calculated by DFT, and not measured, in the plane-wave PAW program VASP 6.6.1. The cell has 144 sites, on a lattice from r²SCAN in our DFT code, with one mean-value k-point, a cutoff of 410 eV and the PAW files O and Zr_sv. The start is the lowest state of this charge in an earlier search of many sites, shapes and spins, in r²SCAN and HSE06. Its relaxation is in the meta-GGA r²SCAN, as a closed shell. That state's bonds, charges and core levels are used to choose at most three atoms, within 5.5 Å of the defect. On that structure, r²SCAN, the screened hybrid HSE06 and the GGA PBEsol give each one's binding energy as the difference of two total energies (ΔSCF), without and with a whole core hole. Its electron leaves the cell, the valence electrons relax, and the atoms and the other core electrons are held. The hole has no spin, and there is no spin–orbit coupling. Such an energy holds a constant of the PAW file, so only its shift is given, from a reference in the same supercell. Our own code aligns each cell with the perfect one by its far atoms' core levels, and takes out the potential of a charged defect's images, as Kumagai and Oba's point charges (Phys. Rev. B 89, 195205) in the crystal's calculated static permittivity. Bader charges are from critic2, with the smooth valence density summed in the whole density's basins, so they can differ from all-electron ones. The warm-ups start from neutral atoms' density, which in a charged cell draws a harmless warning from VASP's mixer (BRMIX).", "definitions": "A positive shift is to a higher binding energy. It's that between two peaks of one sample, with one Fermi level, in the limit of few defects. A defect that moves the Fermi level also moves all the peaks together, which isn't counted. A charged defect's own potential is counted, with no screening by free carriers or by a nearby defect of the other sign. The initial-state part is from the Kohn–Sham core level in the ground state, and the screening part is the rest, which is negative where the electrons screen the hole better than at the reference. The final state is the one that an SCF with a closed shell reached, and there are no satellites, widths or intensities. Few atoms lie beside a dilute defect, so a shift doesn't show that its peak could be seen. A small v is a vacancy.", "lab_check": "This method missed its lab check, whose mark was a mean miss of 25%. On 36 shifts of a host's atom with one or two known bonds changed, r²SCAN's mean miss was 0.63 eV, or 56% of the measured shifts' mean size (59% in HSE06 and 52% in PBEsol). Of the 34 that were measured at 0.3 eV or more, it gave 33 the right sign and 1 almost no shift, but it gave the smaller shift of Si–H in silicon the wrong sign. All are lines of O, C, Si, Ge or As, so no metal's line was checked, and none was measured at a lone defect in a bulk crystal. They are of the same bond at a surface, at an interface or in a film, where its strain, screening and charge differ. Our shift was too large in 13 of the 14 where our defect was charged (mostly O–H), and too small in 15 of the 22 where it was neutral. On 6 shifts between two forms of a guest, mostly in heavily doped or implanted samples, r²SCAN's mean miss was 2.55 eV (89%), with every sign right. Most of that miss is from two shifts in SiO₂ between forms of opposite charge, which it made about 2.5 times too large.", "known_error": "In our tests in r²SCAN, a cell about twice as large moved 35 shifts at 16 charged defects by a mean 0.02 eV (1.5% of their mean size) and at most 0.08, and 12 shifts at 6 neutral ones by a mean 0.04 eV (6%) and at most 0.15, at a deep defect in silicon. A cutoff of 600 eV with harder PAW files for the light elements moved 20 shifts by a mean 0.01 eV (0.7%). Like atoms' core levels in the perfect cells differ by up to 0.04 eV, and mostly by under 0.01, so a shift of under 0.1 eV means little. Searching 61 defects again, with three times the random moves, found a lower state at 7 of their 183 stable charges (4%).", "lines": [{"line": "O 1s", "atom": "O2", "which": "part of the defect itself, on no site of O's own or sharing one", "neighbours_in_r²SCAN": "2 O at 1.46 to 1.50 Å and 2 Zr at 2.31 to 2.55 Å", "Bader_charge_in_r²SCAN_e": -0.17, "against": "the mean line of O's sites in the perfect crystal", "note": "With the hole the lowest empty level lies only 0.20 eV in PBEsol above the highest filled one, at this k-point, and the far atoms feel only part of the charge that they do of a hole in the perfect crystal (73% in PBEsol). So some charge may have fallen towards that hole, or another final state may lie close by, and this shift is less sure.", "shift_eV": {"r²SCAN": 5.34, "HSE06": 5.79, "PBEsol": 5.06}, "agreement_between_methods": "The three methods agree on the sign. They span 0.73 eV, or 14% of their mean size.", "parts_in_r²SCAN_eV": {"initial_state": 5.81, "screening": -0.47}, "alignment_and_images_included_in_r²SCAN_eV": 0.41, "reference_sites_in_r²SCAN": [{"share": 0.5, "neighbours": "4 Zr at 2.15 to 2.27 Å", "Bader_charge_e": -1.36, "shift_from_the_mean_eV": 0.22}, {"share": 0.5, "neighbours": "3 Zr at 2.05 to 2.16 Å", "Bader_charge_e": -1.3, "shift_from_the_mean_eV": -0.22}]}, {"line": "Zr 3d", "atom": "Zr6", "which": "the Zr whose bonds the defect changes most, or one of several such, which is on or near a site of its own, 2.2 Å from the nearest part of the defect", "neighbours_in_r²SCAN": "8 O at 2.08 to 2.35 Å", "Bader_charge_in_r²SCAN_e": 2.66, "against": "the line of Zr in the perfect crystal", "shift_eV": {"r²SCAN": 0.61, "HSE06": 0.67, "PBEsol": 0.56}, "agreement_between_methods": "The three methods agree on the sign. They span 0.11 eV, or 18% of their mean size.", "parts_in_r²SCAN_eV": {"initial_state": 0.65, "screening": -0.04}, "alignment_and_images_included_in_r²SCAN_eV": 0.41, "reference_sites_in_r²SCAN": [{"neighbours": "7 O at 2.05 to 2.27 Å", "Bader_charge_e": 2.66}]}], "structure_in_r²SCAN": {"shape": "One O lies between the sites, with 1 O at 1.49 Å and 3 Zr at 2.17 to 2.89 Å. One O lies between the sites, with 2 O at 1.46 to 1.50 Å and 2 Zr at 2.31 to 2.55 Å. Those two atoms are 3.87 Å apart.", "largest_force_eV_per_Å": 0.03, "triplet_above_the_closed_shell_at_this_structure_and_k_point_eV": 3.22, "nearest_and_most_shifted_atoms": {"columns": "atom, x, y and z (Å from the defect's middle), Bader charge (e), and initial-state shift (eV; O 1s and Zr 3d) from its own site in the perfect crystal, or for one of the defect's own atoms from its reference", "rows": ["O1 -0.063 1.117 1.580 -0.70 +2.34", "O2 0.064 -1.117 -1.580 -0.17 +5.81", "O3 -0.256 -2.465 -1.117 -0.69 +3.52", "O4 -0.564 0.457 2.818 -0.71 +2.90", "O5 0.166 -0.243 -0.370 -0.70 +3.44", "Zr6 0.944 -0.800 1.771 +2.66 +0.65", "Zr7 -2.067 1.972 2.238 +2.68 +0.57", "Zr8 -1.877 -1.052 -0.336 +2.64 +0.65", "O9 0.047 -1.877 -3.812 -1.27 +0.35", "O10 0.587 0.921 -2.781 -1.28 +0.28", "Zr11 1.726 -0.684 -3.461 +2.68 +0.39", "O12 -0.943 3.584 1.565 -1.28 +0.20", "O13 2.430 -2.201 -2.054 -1.35 +0.25", "O14 2.416 0.431 0.758 -1.35 +0.33", "O15 1.959 0.393 3.419 -1.35 +0.39", "O16 -2.329 0.416 -1.779 -1.35 +0.40", "O17 -2.742 0.436 0.851 -1.34 +0.59"]}, "primitive_cell_Å": ["5.1534 0.0000 -0.0098", "0.0000 5.2249 0.0000", "-0.8617 0.0000 5.2606"], "supercell_matrix": [[-1, -2, -1], [1, -2, 1], [-2, 1, 1]], "nearest_image_Å": 12.5}, "run_times": ["r²SCAN relaxation in VASP, with core levels and a triplet's single point (146 atoms): 1,287 s on 16 vCPUs (AMD EPYC).", "r²SCAN relaxation of the perfect cell in VASP, with core levels and Bader charges (144 atoms): 405 s on 16 vCPUs (AMD EPYC).", "r²SCAN single point in VASP, and its Bader charges in critic2, 2 runs (144 to 146 atoms): 312 to 374 s each on 16 vCPUs (AMD EPYC).", "r²SCAN single points without a core hole and with each, in VASP, from a semilocal warm-up, 3 runs (144 to 146 atoms): 577 to 776 s each on 16 vCPUs (AMD EPYC).", "HSE06 single point without a core hole, in VASP, from a semilocal warm-up, 2 runs (144 to 146 atoms): 1,140 to 1,351 s each on 16 vCPUs (AMD EPYC).", "HSE06 single point with a core hole, in VASP, from a semilocal warm-up, 5 runs (144 to 146 atoms): 787 to 1,271 s each on 16 vCPUs (AMD EPYC).", "PBEsol single points without a core hole and with each, in VASP, from a semilocal warm-up, 3 runs (144 to 146 atoms): 239 to 523 s each on 16 vCPUs (AMD EPYC).", "PBEsol single point without a core hole, in VASP, from a semilocal warm-up (144 atoms): 140 s on 16 vCPUs (AMD EPYC)."]}